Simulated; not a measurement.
{"formula": "SrZn3(CO3)4", "space_group": "R32", "property": "electronic permittivity and Born charges", "method": {"name": "HSE06 perturbation theory, with the ions held, on the structure from r²SCAN", "program": "dft", "known_error": "In our tests of HSE06 on 19 crystals without moments, the electronic permittivity was typically 2% from the measured one, and at worst 35% too low."}, "notes": ["The indices and the reflectance, at normal incidence, hold well below the gap and above the vibrations, and the polarisability is by Clausius and Mossotti's relation. A single permittivity is a mean over directions, and the single index and the reflectance follow from the mean electronic permittivity. The principal indices are listed lowest first, and the birefringence is their spread.", "Tensors have x along a and y in the plane of a and b, and a Born tensor is that of the atom at its site's listed position, with a row for each direction of the field. An element's sites are numbered in the structure's order.", "The remaining notes are on the crystal's structure and ground state.", "The gap in r²SCAN is typically 20 to 30% too narrow, by our tests."], "caution": "Some of these results are doubtful; see the notes after them.", "values": {"electronic_permittivity": 2.9, "refractive_index": 1.7, "principal_refractive_indices": [1.576, 1.762, 1.762], "birefringence": 0.185, "reflectance_below_the_gap": 0.067, "electronic_polarisability_Å3_per_formula_unit": 19.5, "electronic_permittivity_tensor": [[3.1, 0, 0], [0, 3.1, 0], [0, 0, 2.48]], "born_charges_e": [{"site": "Sr", "mean": 2.49, "tensor": [[2.5, 0, 0], [0, 2.5, 0], [0, 0, 2.48]]}, {"site": "Zn", "mean": 2.57, "tensor": [[2.67, 0, 0], [0, 2.63, -0.04], [0, 0.02, 2.4]]}, {"site": "C1", "mean": 2.42, "tensor": [[3.47, 0, 0], [0, 3.47, 0], [0, 0, 0.33]]}, {"site": "C2", "mean": 2.35, "tensor": [[3.3, 0, 0], [0, 3.26, 0.31], [0, 0.42, 0.49]]}, {"site": "O1", "mean": -1.68, "tensor": [[-2.83, 0, 0], [0, -1.25, -0.16], [0, -0.14, -0.96]]}, {"site": "O2", "mean": -1.67, "tensor": [[-2.91, 0, 0], [0, -1.16, -0.26], [0, -0.16, -0.94]]}, {"site": "O3", "mean": -1.6, "tensor": [[-2.65, 0.03, -0.22], [-0.06, -1.2, -0.21], [-0.3, -0.19, -0.97]]}]}, "structure": {"cell": {"a": 9.602, "c": 7.932}, "sites": [["Sr", "3a", 0, 0, 0], ["Zn", "9d", 0.5419, 0, 0], ["C", "3b", 0, 0, 0.5], ["C", "9e", 0.4543, 0, 0.5], ["O", "9e", 0.5895, 0, 0.5], ["O", "9e", 0.8657, 0, 0.5], ["O", "18f", 0.0096, 0.2099, 0.1882]], "relaxed_in": "r²SCAN", "starting_structure": "a calculated one from the Alexandria database"}, "ground_state": {"method": "r²SCAN", "program": "dft", "energy_above_hull_meV_per_atom": 29, "magnetic_order": "none"}, "notes_on_the_results": {"notes": ["The structure's stability wasn't tested in HSE06. In r²SCAN a vibration at Γ is imaginary, at 46i cm⁻¹."]}, "run_times": {"this_property": ["HSE06 single point (20 atoms, 3×3×3 k-mesh): 29 s on 16 vCPUs (Intel Xeon).", "HSE06 DFPT permittivity and Born charges with their ground state (20 atoms, 3×3×3 k-mesh, further k-points of its own for the field's response): 77 s on 16 vCPUs (Intel Xeon).", "Together these used 28 vCPU-minutes."]}}